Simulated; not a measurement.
{"formula": "Pd9Te4", "space_group": "P2_1/c", "property": "electric field gradients and quadrupole couplings", "method": {"name": "r²SCAN", "program": "our DFT code", "known_error": "In our tests on 74 crystals, 83 quadrupole couplings of various elements lay typically 10% from the measured ones, and within 25% four times in five, though small ones can be far off."}, "notes": ["The gradients are for atoms at rest. Vzz is the tensor's principal value of largest size. A coupling is the size of eQVzz/h, for the isotope's tabulated quadrupole moment Q (Stone, IAEA, INDC(NDS)-0833, 2021). A site's number counts its element's sites in the structure's order.", "Spin–orbit coupling is left out, which can move the gradients at and beside Te. In our tests it moved some heavy elements' by next to nothing, and Bi's in Bi₂Se₃ by over half."], "caution": "Some of these results are doubtful; see the notes after them.", "structure": {"cell": {"a": 7.517, "b": 14.083, "c": 8.956, "beta": 91.58}, "sites": [["Pd", "4e", -0.0042, 0.1325, 0.1923], ["Pd", "4e", 0.0854, 0.5639, 0.6064], ["Pd", "4e", 0.1524, 0.1708, 0.7015], ["Pd", "4e", 0.2269, 0.6929, 0.8241], ["Pd", "4e", 0.2897, 0.1778, 0.3948], ["Pd", "4e", 0.3348, 0.642, 0.1386], ["Pd", "4e", 0.3916, 0.0474, 0.1427], ["Pd", "4e", 0.4567, 0.0619, 0.6118], ["Pd", "4e", 0.4916, 0.6507, 0.6093], ["Te", "4e", 0.0417, 0.7487, 0.067], ["Te", "4e", 0.2062, 0.5053, 0.8882], ["Te", "4e", 0.253, 0.0041, 0.8537], ["Te", "4e", 0.4498, 0.2376, 0.142]], "relaxed_in": "r²SCAN", "starting_structure": "a measured one from the Crystallography Open Database"}, "values": {"sites": {"Pd1": {"Vzz_1e21_V_per_m2": -2.94, "asymmetry": 0.87, "Vzz_axis": "at 73° to its shortest bond (to Te)", "isotope": "105Pd", "quadrupole_coupling_size_MHz": 46.8, "highest_NQR_line_MHz": 12.7}, "Pd2": {"Vzz_1e21_V_per_m2": 3.37, "asymmetry": 0.46, "Vzz_axis": "at 81° to its shortest bond (to Te)", "isotope": "105Pd", "quadrupole_coupling_size_MHz": 53.7, "highest_NQR_line_MHz": 15.5}, "Pd3": {"Vzz_1e21_V_per_m2": 2.57, "asymmetry": 0.94, "Vzz_axis": "towards a neighbouring Pd", "isotope": "105Pd", "quadrupole_coupling_size_MHz": 41.0, "highest_NQR_line_MHz": 11.0}, "Pd4": {"Vzz_1e21_V_per_m2": -3.21, "asymmetry": 0.36, "Vzz_axis": "at 77° to its shortest bond (to Te)", "isotope": "105Pd", "quadrupole_coupling_size_MHz": 51.3, "highest_NQR_line_MHz": 15.0}, "Pd5": {"Vzz_1e21_V_per_m2": -4.31, "asymmetry": 0.32, "Vzz_axis": "at 72° to its shortest bond (to Te)", "isotope": "105Pd", "quadrupole_coupling_size_MHz": 68.7, "highest_NQR_line_MHz": 20.2}, "Pd6": {"Vzz_1e21_V_per_m2": -3.93, "asymmetry": 0.6, "Vzz_axis": "at 53° to its shortest bond (to Te)", "isotope": "105Pd", "quadrupole_coupling_size_MHz": 62.7, "highest_NQR_line_MHz": 17.7}, "Pd7": {"Vzz_1e21_V_per_m2": -1.91, "asymmetry": 0.52, "Vzz_axis": "at 21° to its shortest bond (to Te)", "isotope": "105Pd", "quadrupole_coupling_size_MHz": 30.4, "highest_NQR_line_MHz": 8.72}, "Pd8": {"Vzz_1e21_V_per_m2": -3.88, "asymmetry": 0.74, "Vzz_axis": "at 76° to its shortest bond (to Te)", "isotope": "105Pd", "quadrupole_coupling_size_MHz": 62.0, "highest_NQR_line_MHz": 17.1}, "Pd9": {"Vzz_1e21_V_per_m2": -2.98, "asymmetry": 0.51, "Vzz_axis": "at 46° to its shortest bond (to Te)", "isotope": "105Pd", "quadrupole_coupling_size_MHz": 47.5, "highest_NQR_line_MHz": 13.6}, "Te1": {"Vzz_1e21_V_per_m2": -6.61, "asymmetry": 0.88}, "Te2": {"Vzz_1e21_V_per_m2": -16.3, "asymmetry": 0.06}, "Te3": {"Vzz_1e21_V_per_m2": 5.55, "asymmetry": 0.43}, "Te4": {"Vzz_1e21_V_per_m2": 7.38, "asymmetry": 0.44}}}, "ground_state": {"method": "r²SCAN", "program": "our DFT code", "energy_above_hull_meV_per_atom": 7, "magnetic_order": "none"}, "notes_on_the_results": {"notes": ["At Pd7, a coarser mesh of k-points changes the gradient by 7%.", "By Löwdin's projections, Pd5's d orbitals hold 9.40 electrons, and dxy + dx²−y² − (dxz + dyz)/2 − dz² is −0.06, with z along the axis of Vzz; Pd6's d orbitals hold 9.43 electrons, and dxy + dx²−y² − (dxz + dyz)/2 − dz² is −0.03, with z along the axis of Vzz; Pd8's d orbitals hold 9.41 electrons, and dxy + dx²−y² − (dxz + dyz)/2 − dz² is −0.06, with z along the axis of Vzz. These counts move charge from anions to cations, so they compare only between sites with like neighbours, and to about 0.03 electron. A positive imbalance makes Vzz more positive, but uneven p orbitals, which aren't counted, often outweigh it.", "The gradient at Pd1, Pd2, Pd3, Pd4, Pd5, Pd6, Pd7, Pd8 and Pd9 is what is left of large parts that cancel. In our repeats of gradients over 0.3 × 10²¹ V/m² that passed our other checks, our DFT code's and VASP's sizes differed by over a quarter at 3 of 36 sites of Pd and 12 of 55 of Pt.", "At Te1, Te2, Te3 and Te4, a coarser mesh of k-points may change the gradient by up to a quarter, or by 0.04 × 10²¹ V/m² where it is small.", "Where the asymmetry is near 1, Vzz's sign and axis say little."]}, "run_times": {"this_property": ["Our DFT code, r²SCAN single point with electric field gradients, 2 runs (52 atoms): 1.7 min (60 k-points) and 3.0 min (108 k-points) on 16 vCPUs (AMD EPYC).", "Our DFT code, r²SCAN single point (52 atoms, 108 k-points): 5.4 min on 16 vCPUs (AMD EPYC).", "Together these used 2.7 vCPU-hours."]}}